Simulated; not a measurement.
{"formula": "Ti2Ta2Nb5", "space_group": "P-1", "property": "plasma frequency and Fermi velocity", "method": {"name": "r²SCAN", "program": "The DFT code and BoltzTraP2 26.3.1", "known_error": "In our tests on 28 metals, its plasma frequencies missed the measured ones by 13% in the median and were mostly too high, most of all in the magnets Fe and FeSn, at 1.7 and 2.6 times the measured."}, "notes": ["The sums over the Fermi surface are at 300 K, without spin–orbit coupling. The plasma frequency is Drude's, unscreened. All electrons are taken to have one mean free path λ, which isn't calculated. Correlations that make electrons heavier are left out."], "caution": "Some of these results are doubtful; see the notes after them.", "structure": {"cell": {"a": 2.846, "b": 7.198, "c": 8.042, "alpha": 79.37, "beta": 89.46, "gamma": 81.97}, "sites": [["Ti", "2i", 0.2986, 0.9997, 0.6678], ["Ta", "2i", 0.4261, 0.6726, 0.2238], ["Nb", "1a", 0, 0, 0], ["Nb", "2i", 0.0943, 0.6648, 0.5573], ["Nb", "2i", 0.1964, 0.3336, 0.1128]], "relaxed_in": "r²SCAN", "starting_structure": "a calculated one from the Alexandria database"}, "values": {"plasma_frequency_eV": 4.66, "rms_fermi_velocity_1e5_m_per_s": 3.22, "resistivity_times_mean_free_path_1e-16_ohm_m2": 8.24, "lowest_plasma_frequency_eV": 4.39, "highest_plasma_frequency_eV": 4.83, "resistivity_times_mean_free_path_along_best_axis_1e-16_ohm_m2": 7.52, "resistivity_times_mean_free_path_along_worst_axis_1e-16_ohm_m2": 9.36}, "ground_state": {"method": "r²SCAN", "program": "dft", "energy_above_hull_meV_per_atom": 24, "magnetic_order": "none"}, "notes_on_the_results": {"notes": ["The plasma frequency is 4.83 eV at 32° from [101], 4.76 at 21° from [10−1] and 4.39 at 2° from b, with a root mean square of 4.66. On their own k-mesh, these sums have 1.43 states per eV and atom at the Fermi level.", "The resistivity times λ is 7.52 × 10⁻¹⁶ Ω m² at 12° from a, 8.05 at 12° from c and 9.36 at 2° from the normal to the ac plane, with a harmonic mean of 8.24.", "A check of the slopes at some points suggests that the interpolation makes the plasma frequency about 4% too low."]}, "run_times": {"this_property": ["r²SCAN single point with band energies, 22 runs (9 atoms, 320 k-points): from 15 s (bands at 242 k-points) to 37 s (bands at 1,469 k-points) on 16 vCPUs (AMD EPYC), summing to 9.5 min.", "BoltzTraP2, band interpolation and Boltzmann transport, 3 runs (9 atoms, 12 bands): from 5 s (242 irreducible k-points) to 18 s (1,838 irreducible k-points) on 4 vCPUs (AMD EPYC), summing to 30 s.", "BoltzTraP2, band interpolation and Boltzmann transport, 2 runs (9 atoms, 12 bands): 56 s (4,889 irreducible k-points) and 14 min (14,692 irreducible k-points) on 32 vCPUs (AMD EPYC).", "Together these used 10 vCPU-hours."]}}